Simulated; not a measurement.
{"series": "AlN with 12 Mg on cation sites and 12 Hf on cation sites, in a cell of 48 formula units, stress-free", "what_changes": "the dopants' arrangement", "about": "These values are gathered from the members' own records, and the series may have further members that aren't given here. A pair of members is compared in the methods that have both. The methods disagree on it if two put it in opposite orders, each by more than any stated margin, and it's otherwise too close to tell if one is within that margin. Signs are counted likewise. A percentage is null where the mean size is within the margin. Agreement between methods doesn't show that they're right.", "quantities": [{"quantity": "the rock salt phase's energy over the wurtzite phase's, in meV per formula unit"}, {"quantity": "the wurtzite phase's gap, in eV", "methods_and_checks": ["DFT, from structures that the learned potential PET-MAD proposed. Each semilocal functional has its own relaxations, and any other method is a single point on those of r²SCAN+rVV10. The gap counts a defect's level. The nearest checks against measurements follow. The HSE06 gap, against AlScN, AlBN, AlYN and ZnMgO films: 12% off on 13 values (mark 10%); the changes are 39% off; 7 of 8 go the right way. This missed our marks."], "members": [{"member": "in quasi-random arrangement 1", "HSE06": 3.08}, {"member": "in quasi-random arrangement 2", "HSE06": 2.98}, {"member": "in quasi-random arrangement 3", "HSE06": 3.1}, {"member": "in quasi-random arrangement 4", "HSE06": 2.96}, {"member": "filling adjacent basal planes in turn", "HSE06": 3.06}, {"member": "confined to every second basal plane", "HSE06": 2.36}, {"member": "filling whole columns along c", "HSE06": 3.92}], "agreement": {"margin": 0.03, "all methods": {"on_each_member's_sign": {"agree": 7, "disagree": 0}, "on_each_pair's_order": {"agree": 17, "disagree": 0, "too_close_to_tell": 4}}}}, {"quantity": "the barrier to uniform reversal by the layered hexagonal structure, in meV per formula unit"}, {"quantity": "the barrier on the lowest free path found, in meV per formula unit"}, {"quantity": "the polarisation that reverses by the layered hexagonal structure, in μC/cm²", "methods_and_checks": ["DFT, from structures that the learned potential PET-MAD proposed. Each semilocal functional has its own relaxations, and any other method is a single point on those of r²SCAN+rVV10. The nearest checks against measurements follow, for r²SCAN+rVV10. The polarisation, against the remanent one of AlScN, AlBN, AlYN, AlGdN, GaScN and ZnMgO films: 7% off on 15 values (mark 10%); the changes are 37% off; 6 of 6 go the right way. This met our marks."], "members": [{"member": "in quasi-random arrangement 1"}, {"member": "in quasi-random arrangement 2"}, {"member": "in quasi-random arrangement 3"}, {"member": "in quasi-random arrangement 4"}, {"member": "filling adjacent basal planes in turn"}, {"member": "confined to every second basal plane"}, {"member": "filling whole columns along c"}], "agreement": {"margin": 0.3, "all methods": {"on_each_member's_sign": {"agree": 7, "disagree": 0}, "on_each_pair's_order": {"agree": 18, "disagree": 2, "too_close_to_tell": 1}}}}]}